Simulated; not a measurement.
{"formula": "C10H4ClNO2S2", "space_group": "Pnma", "property": "refractive index and optical absorption", "method": {"name": "r²SCAN+rVV10 by independent particles, moved to HSE06's gap, without excitons, local fields, phonons or spin–orbit coupling", "program": "dft", "known_error": "In our tests on three crystals of molecules or rare-gas atoms the refractive index was 6 to 9% too high, partly because their relaxed cells are denser than the measured ones."}, "notes": ["Local fields, which are strong in a molecule or a molecular ion, would lower the index most along its bonds, and can halve the birefringence, though they hardly changed a carbonate's.", "The onsets rest on HSE06's gap, which is too narrow in such crystals, and leave out excitons, which lower a real edge and so take back much of that error, or reverse it. In our two tests, that gap lay 0.3 and 0.4 eV above the measured edge of absorption.", "Coordinates of k are in the reciprocal axes of the conventional cell."], "caution": "The crystal's structure or ground state is in some doubt; see the notes after the results.", "structure": {"cell": {"a": 19.712, "b": 5.749, "c": 8.286}, "sites": [["C", "4c", 0.0074, 0.25, 0.0596], ["C", "4c", 0.0111, 0.25, 0.3962], ["C", "4c", 0.0692, 0.25, 0.1405], ["C", "4c", 0.0708, 0.25, 0.3083], ["C", "4c", 0.3174, 0.25, 0.1714], ["C", "4c", 0.3202, 0.25, 0.3488], ["C", "4c", 0.3819, 0.25, 0.4358], ["C", "4c", 0.3865, 0.25, 0.0851], ["C", "4c", 0.4469, 0.25, 0.3532], ["C", "4c", 0.4487, 0.25, 0.1832], ["H", "4c", 0.0059, 0.25, 0.9289], ["H", "4c", 0.012, 0.25, 0.527], ["H", "4c", 0.1158, 0.25, 0.0711], ["H", "4c", 0.1186, 0.25, 0.3724], ["O", "4c", 0.2644, 0.25, 0.0966], ["O", "4c", 0.3869, 0.25, 0.9383], ["N", "4c", 0.3772, 0.25, 0.5953], ["S", "4c", 0.2491, 0.25, 0.4589], ["S", "4c", 0.3028, 0.25, 0.6713], ["Cl", "4c", 0.148, 0.25, 0.7265]], "relaxed_in": "r²SCAN+rVV10", "starting_structure": "a measured one from the Crystallography Open Database"}, "values": {"refractive_index_at_long_wavelengths": 2.23, "electronic_permittivity": 4.95, "refractive_index_at_589_nm": 2.73, "refractive_index_at_589_nm_by_polarisation": {"along a": 2.84, "along b": 2.53, "along c": 2.82}, "birefringence_at_long_wavelengths": 0.386, "birefringence_at_589_nm": 0.307, "abbe_number": null, "onset_of_direct_absorption_at_1_per_μm_eV": 1.95, "onset_above_band_gap_eV": 0.28, "onset_of_direct_absorption_at_10_per_μm_eV": 2.21, "direct_absorption_at_589_nm_per_μm": 5.8, "efficiency_of_an_ideal_solar_cell_0.5_μm_thick_by_direct_absorption_percent": 19.7}, "ground_state": {"method": "r²SCAN+rVV10", "program": "dft", "energy_above_hull_meV_per_atom": 330, "magnetic_order": "none"}, "notes_on_the_results": {"notes": ["Every transition is moved up by 0.64 eV, which makes the least direct gap 1.94 eV, as in HSE06. The band gap in HSE06 is 1.68 eV, and without phonons nothing is absorbed between the two.", "The transition across r²SCAN+rVV10's least direct gap, at a point near k = (0.08, 0.47, 0.46), is weak: its Kane energy 2|p|²/m is 0.05 eV, as a mean over polarisations (0.03 along a, 0.05 along b and 0.07 along c). Several states lie at each end, and the Kane energy is summed over those at one end. The first transition at that point whose mean Kane energy is 1 eV or more lies 0.89 eV higher.", "The polarisations' onsets lie close together: their spread, from where one reaches 1 per μm to where all do, is 0.02 eV.", "Up to 9 eV, the mean ε₂, smoothed by 0.1 eV, has 5 peaks, of which the lowest in energy and the most prominent are 4.1 at 2.8 eV, 3.9 at 5.0 eV, 3.8 at 6.8 eV and 3.0 at 8.3 eV.", "Light of 589 nm lies above the direct gap, so the index there is the real part of a complex one, which we haven't tested and which can change fast with the wavelength. The mean index doesn't rise from 656 nm to 486, where it is 2.60 and 2.46, so it has no Abbe number.", "Sunlight (AM1.5G) offers 23.1 mA/cm² above the band gap of 1.68 eV, of which a film 500 nm thick on a mirror, with no reflection at its front, absorbs 15.7 by direct transitions. With only the radiative loss of a perfect absorber with that gap, a film's efficiency would be 19.7%.", "The remaining notes are on the crystal's structure and ground state.", "In our tests on crystals of molecules, so narrow a gap in r²SCAN+rVV10 was typically 25 to 40% narrower than HSE06's, which may itself be too narrow."]}, "run_times": {"this_property": ["HSE06 single point with band energies (80 atoms, 8 k-points, bands at 5 k-points): 69 s on 32 vCPUs (Intel Xeon).", "r²SCAN+rVV10 single point with independent-particle optics (80 atoms, 24 k-points, 12-point k-mesh for the optics, 373 bands, k·p interpolation between the k-points): 78 s on 16 vCPUs (Intel Xeon).", "r²SCAN+rVV10 single point with independent-particle optics (80 atoms, 24 k-points, 1 k-point for the optics, 98 empty bands): 64 s on 16 vCPUs (Intel Xeon).", "Together these used 75 vCPU-minutes."]}}